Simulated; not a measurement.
{"property": "core-level binding energies and their shifts (XPS)", "surface": "Si(100)-(2×1), with one OH and one H on each dimer, and every OH on the same side of the row", "species": "BCl3 (boron trichloride), adsorbed whole. Its B is bonded to 1 O of the surface. It accepts 1 hydrogen bond.", "structure_from": "r²SCAN+rVV10 in our DFT code relaxed it, after a search with a learned potential. It's the lowest structure found in which the adsorbate stays whole, but the search also met a lower product of a reaction. In that functional it lies at -1.06 eV from the clean slab and the free adsorbate.", "series": ["Core levels after adsorption of chlorinating gases on Si(100)-(2×1), with one OH and one H on each dimer, and every OH on the same side of the row, changing the gas", "Core levels after adsorption of compounds of B on Si(100)-(2×1), with one OH and one H on each dimer, and every OH on the same side of the row, changing the ligands", "Core levels after adsorption of the compounds MCl3 on Si(100)-(2×1), with one OH and one H on each dimer, and every OH on the same side of the row, changing the central atom M", "Core levels after adsorption of BCl3 on the hydroxylated (100) faces of Si and Ge, changing the share of Ge", "Core levels after adsorption of BCl3 on Si(100), changing how the surface is ended"], "slab": "The slab was cut from the bulk crystal, with 7 atomic layers and an H-capped back. The lowest 2 layers and their H are held. The best arrangements from annealing with the learned potential PET-MAD-S were at most 0.01 eV lower in DFT. Here its cell has 56 Si, 24 H, 4 O, B and 3 Cl in all, on 1.18 nm², which makes 0.85 of the added species per nm². The clean face is metastable, as a rearranged form of a slab of 84 atoms lies about 0.8 eV lower in r²SCAN+rVV10.", "definition": "A binding energy is the energy that takes one electron out of that atom's core shell, with the other electrons relaxed and the nuclei held, as in the main line of an X-ray photoelectron spectrum (XPS). It counts from the clean face's vacuum level, with the substrate's own lines held where they are on the clean face, as spectra are aligned in practice. A measured spectrum counts from the sample's Fermi level, and so lies several eV lower, so it's the distances between the lines here, the substrate's included, that compare with one. A shift is this line less the other, so that a positive one is a higher binding energy. Its initial-state part is the change in the depth of the shell's Kohn–Sham level without a hole, and its final-state part is the rest, which is negative where the hole is better screened. Satellites, multiplets and vibrations are left out.", "method": "Plane-wave PAW DFT in VASP 6.6.1, in r²SCAN, HSE06 and PBEsol, all on that one structure, with a cutoff of 450 eV, real-space projectors, Gaussian smearing of 0.05 eV, a shifted 2×2 mesh, and the Coulomb kernel cut off across the vacuum. The PAW files are Si_GW, H, O, B and Cl_GW. Each energy is the difference of two self-consistent total energies, with and without the hole (ΔSCF). The hole is spherical and has no spin, and the rest of the core is frozen. The runs have no spin. The electron leaves the slab. Our own classical correction turns the thin slab, with a hole in every cell, into a thick solid with one hole. It treats the hole as a charge in a layered dielectric (after Komsa and Pasquarello, Phys. Rev. Lett. 110, 095505, 2013), whose permittivity is the slab's own answer to a field in r²SCAN. With a hole the bands' fillings are held, with few or no empty bands, so VASP's warnings of too few bands and of their order are expected. The energy is minimised until a step gains under 3 meV, or for at most 16 steps (twice, if those still gain over 30), in PBEsol from the ground state's orbitals, and then in each other functional from the last one's. That aims at the state which grows out of the ground state, though where the hole pulls an empty level down, electrons can drift into it. HSE06 took one point of that mesh, plus r²SCAN's change from there to the whole mesh. Charges are Bader's, from critic2, and count the hole's own. They're only a rough guide to a shift, since a hole makes its atom's basin swell, and the border between two atoms of one element moves easily. So a species' gain of Bader electrons overstates what the hole draws from the slab, most of all where its atom is bonded to the surface. A bond here is a distance within about 0.4 Å of the sum of two covalent radii.", "scale": "The calculation gives only differences, so each functional is made to match one measured line of each element, which no shift depends on: B 1s at 199.98 eV in BCl3 gas (as given by Beach, 1985); Cl 2p3/2 at 207.39 eV in HCl gas (as given by Beach, 1985); O 1s at 539.9 eV in H2O gas (as given by Ozaki et al., 2016); Si 2p3/2 at 107.1 eV in SiH4 gas (our estimate from the 107.3 eV that Ozaki et al., 2016 give for Si 2p, which we take for the doublet's centre).", "known_errors": "Our lab check was on bare and ended faces of Si, Ge, diamond and SiC, small organic molecules on Si and Ge, and bare III–V faces. r²SCAN missed 31 measured shifts between two lines of one element in one sample by 0.12 eV on average, or 25% of their mean size (HSE06 by 0.12 eV and PBEsol by 0.14 eV), and by 0.6 at most, and had the right sign in 24 of the 25 of 0.2 eV or more. It missed 6 distances between lines of unlike elements by 0.17 eV on average, or 0.06% (HSE06 by 0.16 eV and PBEsol by 0.24 eV), and by 0.3 at most. In a change of those from one species or surface to another it missed by 0.23 eV, or 25% of the changes' mean size. That met our own marks. It had no case like this one, with such a species on this sort of substrate, so these values' errors may be larger. On the molecules by which we chose the PAW files, r²SCAN's shifts differed on average from those of all-electron PySCF, whose whole core relaxes, by 0.10 eV for B (3%; 5 molecules; 0.12 eV in the final-state part alone), 0.09 eV for Cl (3%; 7 molecules; 0.03 eV in the final-state part alone), 0.03 eV for O (2%; 8 molecules; 0.05 eV in the final-state part alone) and 0.18 eV for Si (7%; 6 molecules; 0.11 eV in the final-state part alone). In tests on a few insulators and semiconductors, a line moved by 0.03 eV on average and 0.16 at most with the holes twice as far apart, at the same coverage (21 holes, in PBEsol); by 0.03 eV on average and 0.10 at most with a thicker slab (9 holes, in PBEsol); by 0.01 eV on average and 0.08 at most with a finer k-mesh (15 holes, in PBEsol); by 0.03 eV on average and 0.13 at most with a cutoff of 600 eV and exact projectors (9 holes, in r²SCAN). No shift of a surface species from a free molecule was checked against measurements, and such a one also has the error of the face's vacuum level. The lines are for this coverage, and include the field of the species in the other cells. In three PBEsol tests outside metals, a quarter of the coverage moved a line by 0.14 to 0.37 eV, or 14 to 27% of the species' change to the vacuum level. A line also depends on its structure: bonds 0.02 Å shorter moved one molecule's Hf 4f by 0.22 eV.", "substrate": {"about": "Its own lines are of a hole on one atom near the clean slab's middle, which is only 6 Å under its outermost atoms, moved by their initial-state shifts to the mean of that element's atoms there.", "binding_energy_eV": {"Si 2p3/2": {"r²SCAN": 103.57, "HSE06": 103.68, "PBEsol": 103.71}}, "standard_deviation_of_those_atoms'_levels_in_r²SCAN_eV": {"Si": 0.15}, "electronic_permittivity_in_the_slab's_middle_in_r²SCAN": 11.3, "change_of_the_vacuum_level_from_the_clean_face's_in_r²SCAN_eV": 0.86}, "lines": [{"line": "B 1s", "atom": "B1", "which_is": "B in BCl3, bonded to 3 Cl, and to O of the surface", "atoms_like_it_with_itself": 1, "bond_lengths_ang": {"Cl": [1.81, 1.85, 1.86], "surface O": [1.52]}, "height_over_the_clean_face's_outermost_heavy_atom_ang": 1.1, "binding_energy_eV": {"r²SCAN": 197.63, "HSE06": 197.55, "PBEsol": 197.61}, "shifts": [{"from": "free BCl3's B bonded to 3 Cl", "eV": {"r²SCAN": -2.35, "HSE06": -2.43, "PBEsol": -2.37}, "initial-state_part_in_r²SCAN_eV": -0.73, "final-state_part_in_r²SCAN_eV": -1.62}], "in_r²SCAN": {"bader_charge_without_and_with_the_hole_e": [2.13, 0.89], "species'_gain_of_bader_electrons_with_the_hole": 0.39, "correction_for_the_hole's_images_already_included_eV": 2.99}}, {"line": "Cl 2p3/2", "atom": "Cl2", "which_is": "Cl in BCl3, bonded to B", "atoms_like_it_with_itself": 3, "bond_lengths_ang": {"B": [1.85]}, "height_over_the_clean_face's_outermost_heavy_atom_ang": 0.5, "binding_energy_eV": {"r²SCAN": 203.53, "HSE06": 203.53, "PBEsol": 203.52}, "shifts": [{"from": "free BCl3's Cl bonded to B", "eV": {"r²SCAN": -3.34, "HSE06": -3.36, "PBEsol": -3.34}, "initial-state_part_in_r²SCAN_eV": -1.58, "final-state_part_in_r²SCAN_eV": -1.76}], "in_r²SCAN": {"bader_charge_without_and_with_the_hole_e": [-0.72, 0.01], "species'_gain_of_bader_electrons_with_the_hole": 0.12, "range_of_the_like_atoms'_initial-state_shifts_from_this_one_eV": [-0.05, 0.16], "correction_for_the_hole's_images_already_included_eV": 2.9}}, {"line": "O 1s", "atom": "O3", "which_is": "surface O bonded to H and Si, and to B of the species", "atoms_like_it_with_itself": 1, "bond_lengths_ang": {"H": [0.99], "Si": [1.77], "species B": [1.52]}, "hydrogen_bonds": ["donated to O, 1.82 Å from the H"], "height_over_the_clean_face's_outermost_heavy_atom_ang": -0.1, "binding_energy_eV": {"r²SCAN": 538.2, "HSE06": 538.19, "PBEsol": 538.11}, "in_r²SCAN": {"bader_charge_without_and_with_the_hole_e": [-1.57, -0.97], "correction_for_the_hole's_images_already_included_eV": 2.73}}], "agreement_of_the_functionals": {"shifts_whose_sign_they_agree_on": 2, "shifts_whose_sign_they_disagree_on": 0, "their_mean_span": "0.05 eV, or 2% of the shifts' mean size"}, "clean_face's_top_atoms'_binding_energies_in_r²SCAN_eV": ["O bonded to H and Si, 0.0 Å deep: 536.60"], "structure": {"about": "In Å, with z along the outward normal. The atoms with lines are numbered, and the rest of the species and the slab's nearest atoms follow.", "cell_ang": [[10.872, 0.0, 0.0], [0.0, 10.872, 0.0], [0.0, 0.0, 23.0]], "atoms": ["B1 0.00 0.00 0.00", "Cl2 -1.74 0.27 -0.55", "O3 0.91 0.43 -1.14", "Cl 0.47 1.00 1.44", "Cl 0.30 -1.82 0.24", "H 1.54 1.18 -0.95", "Si 1.11 -0.34 -2.72", "H -1.94 -2.47 -0.42", "O 2.88 2.39 -1.15", "H -2.35 3.10 -1.18", "Si 1.97 1.43 -3.99", "H 3.14 -2.37 -1.20", "O -2.47 -2.95 -1.08", "H -5.11 0.26 -1.19", "H 3.34 2.73 -0.38", "Si 2.77 -2.07 -2.61", "Si -0.82 -1.27 -3.72"]}, "run_times": ["the ground state of a slab in VASP, in PBEsol and then r²SCAN, with its answer to a field (88 atoms): 693 s on 16 vCPUs (AMD EPYC).", "the ground state of a slab in VASP, in PBEsol and then r²SCAN and then HSE06 (88 atoms): 683 s on 16 vCPUs (AMD EPYC).", "a core hole of a slab in VASP, in PBEsol and then r²SCAN, 3 runs (88 atoms): 221 to 297 s each on 16 vCPUs (AMD EPYC, Intel Xeon).", "a core hole of a slab in VASP, in PBEsol and then r²SCAN and then HSE06, 3 runs (88 atoms): 404 to 415 s each on 16 vCPUs (AMD EPYC)."]}